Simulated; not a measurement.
{"formula": "Ti2BiN", "space_group": "P6_3/mmc", "property": "plasma frequency and Fermi velocity", "method": {"name": "r²SCAN", "program": "The DFT code and BoltzTraP2 26.3.1", "known_error": "In our tests on 28 metals, its plasma frequencies missed the measured ones by 13% in the median and were mostly too high, most of all in the magnets Fe and FeSn, at 1.7 and 2.6 times the measured."}, "notes": ["BoltzTraP2 interpolated the bands from 2240 irreducible k-points. The sums over the Fermi surface are at 300 K, without spin–orbit coupling. The plasma frequency is Drude's, unscreened. All electrons are taken to have one mean free path λ, which isn't calculated. Correlations that make electrons heavier are left out."], "structure": {"cell": {"a": 3.3, "c": 13.049}, "sites": [["Ti", "4f", "1/3", "2/3", 0.5734], ["Bi", "2c", "1/3", "2/3", 0.25], ["N", "2a", 0, 0, 0]], "relaxed_in": "r²SCAN", "starting_structure": "a calculated one from the Open Quantum Materials Database"}, "values": {"plasma_frequency_eV": 5.1, "rms_fermi_velocity_1e5_m_per_s": 5.89, "resistivity_times_mean_free_path_1e-16_ohm_m2": 11.7, "lowest_plasma_frequency_eV": 4.42, "highest_plasma_frequency_eV": 5.41, "resistivity_times_mean_free_path_along_best_axis_1e-16_ohm_m2": 10.4, "resistivity_times_mean_free_path_along_worst_axis_1e-16_ohm_m2": 15.6}, "ground_state": {"method": "r²SCAN", "program": "dft", "energy_above_hull_meV_per_atom": 137, "magnetic_order": "none"}, "notes_on_the_results": {"notes": ["The plasma frequency is 5.41 eV in the ab plane and 4.42 along c, with a root mean square of 5.10. On their own k-mesh, these sums have 0.44 states per eV and atom at the Fermi level.", "The resistivity times λ is 10.4 × 10⁻¹⁶ Ω m² in the ab plane and 15.6 along c, with a harmonic mean of 11.7."]}, "run_times": {"this_property": ["r²SCAN single point with band energies, 2 runs (8 atoms, 432 k-points): 15 s (bands at 72 k-points) and 19 s (bands at 132 k-points) on 4 vCPUs (Intel Xeon).", "r²SCAN single point with band energies, 8 runs (8 atoms, 432 k-points): from 7 s to 25 s (both of those: bands at 320 k-points) on 16 vCPUs, summing to 1.7 min.", "BoltzTraP2, band interpolation and Boltzmann transport, 5 runs (8 atoms): from 10 s (7 bands, 72 irreducible k-points) to 62 s (8 bands, 2,240 irreducible k-points) on 4 vCPUs (AMD EPYC), summing to 1.8 min.", "Together these used 37 vCPU-minutes."]}}